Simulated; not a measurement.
{"formula": "CaSnS2F", "space_group": "P4/nmm", "property": "band gap", "method": {"name": "HSE06, without phonons or spin–orbit coupling, but for the values that name the coupling", "program": "dft", "known_error": "In our tests HSE06 closed several narrow gaps, of up to 0.3 eV, and an optical one of 0.75 eV. A zero can also be false where the real crystal has a lower symmetry."}, "notes": ["The calculation keeps the crystal's symmetry, so it could miss a gap that needs orbitals or charges to order, or atoms to pair."], "values": {"band_gap_eV": 0.0, "band_gap_with_spin_orbit_eV": 0.0}, "structure": {"origin_choice": 2, "cell": {"a": 3.761, "c": 14.019}, "sites": [["Ca", "2c", 0.25, 0.25, 0.0967], ["Sn", "2c", 0.25, 0.25, 0.6426], ["S", "2c", 0.25, 0.25, 0.396], ["S", "2c", 0.25, 0.25, 0.814], ["F", "2a", 0.75, 0.25, 0]], "relaxed_in": "r²SCAN+rVV10", "starting_structure": "a calculated one from the Alexandria database"}, "ground_state": {"method": "r²SCAN+rVV10", "program": "dft", "energy_above_hull_meV_per_atom": 45, "band_gap_eV": 0.0, "band_gap_with_spin_orbit_eV": 0.0, "magnetic_order": "none"}, "notes_on_the_results": {"notes": ["When HSE06 is made self-consistent with spin–orbit coupling, there is still no gap."]}, "run_times": {"this_property": ["HSE06 single point with band energies (10 atoms, 98 k-points, bands at 8 k-points): 1.8 min on 16 vCPUs (AMD EPYC).", "r²SCAN+SOC single point with band energies (10 atoms, 243 k-points, with a search for the band edges over many further k-points): 13 s on 16 vCPUs (AMD EPYC).", "HSE06+SOC single point with band energies (10 atoms, 98 k-points, bands at 2 k-points): 7.8 min on 16 vCPUs (AMD EPYC).", "r²SCAN single point, 2 runs (10 atoms): 9 s (50 k-points) and 20 s (484 k-points) on 4 vCPUs (AMD EPYC).", "r²SCAN single point with band energies (10 atoms, 256 k-points, bands at 130 k-points): 12 s on 16 vCPUs (AMD EPYC).", "Together these used 2.7 vCPU-hours."]}}